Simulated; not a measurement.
{"material": "amorphous SiO₂/largely crystalline HfO₂ with an oxide layer of 50% B and 50% La", "family": "dipole layers between amorphous silica and largely crystalline hafnia", "design": {"dopant": "B", "codopant": "La", "share": 50}, "added_cations_1e14_per_cm2": {"B": 3.63, "La": 3.63}, "method": "Learned potentials made this structure. NEP89 quenched the two films, and PET-MAD relaxed them, and then, with every mass set to 25 u, melted the middle of the stack at 5000 K, held it at 3200 K for 4.5 ps, cooled it to 1400 K in 9 ps and then to 100 K, and relaxed it. r²SCAN at 500 eV (PAW, Γ point, dipole correction) then relaxed it for up to 12 steps, towards 0.12 eV/Å. Atoms tagged 0 stayed where the potentials put them, and those tagged 2 moved as one body. The undoped stacks' and crystalline oxides' values were calculated beforehand in the DFT code, with the same PAW files. A threshold shift is the vacuum step of a blank, which is the same stack with a layer of HfO₂, less this stack's.", "check_against_measurements": "This method missed its check: for six elements, differences between mean shifts were 0.32 V off, where 0.25 was allowed and predicting no change gives 0.44. That supports a large change's direction, and not its size. The other quantities are unchecked.", "limits": "There is no silicon channel, gate metal or fixed charge, and the layer was put at the interface by hand. The potentials have no explicit long-range electrostatics. PET-MAD's energies favour large dipoles more than r²SCAN's do, so it probably exaggerates differences between layers. The slab's free faces can set its gap. The melt's height is fixed by an assumed volume for each oxide, which the added thickness mostly repeats.", "note": "This is one small glass. Its step scatters from glass to glass by 0.6 to 1.2 V, depending on the layer, so only the mean of many is a prediction. A state's shares are as the DFT code divides it among the atoms, and another division would give other shares.", "zero_of_the_shifts": "The blank only adds HfO₂ to HfO₂, which should shift nothing, yet its vacuum step lies 0.26 ± 0.05 V from that of the stack with no layer, for an unknown cause. So the zero of these shifts is unsure by about that much, and those from the blank were mostly more negative than the measured ones.", "threshold_shift_of_all_cells_V": {"mean": -0.439, "standard_error": 0.071, "cells": 127, "mean_from_the_stack_with_no_layer": -0.179}, "r2SCAN": {"vacuum_step_hafnia_less_silica_eV": -2.999, "slab_gap_eV": 3.26, "highest_filled_state_shares": {"Si": 0.03, "O": 0.95, "Hf": 0.01, "B": 0.0, "La": 0.0}, "lowest_empty_state_shares": {"Si": 0.0, "O": 0.39, "Hf": 0.61, "B": 0.0, "La": 0.0}, "threshold_shift_V": 1.134, "largest_force_left_eV_per_angstrom": 0.05, "dopants": {"B": {"effective_coordination_number": 2.95, "oxygen_bond_angstrom": 1.376, "share_of_its_oxygens_on_Si": 0.33, "share_of_its_oxygens_on_Hf": 0.58}, "La": {"effective_coordination_number": 4.81, "oxygen_bond_angstrom": 2.42, "share_of_its_oxygens_on_Si": 0.63, "share_of_its_oxygens_on_Hf": 0.58}}, "Si_O_Si_bridges": 37, "oxygens_on_one_Si": 22, "O_O_bonds": 0}, "structure_from_the_learned_potentials": {"cell_angstrom": [10.5, 10.5, 29.0], "elements": "Si O O O O Si O Si O O O O O O O O Si O O O O Si Si O Si Si Si Si O O O O O O O O O Si O O O Si Si O O O Si O Si Si Si Si O O Si O O O O O O O Si Si O O Si Si O Si O O O O O O O Hf O O O O O O Hf Hf Hf Hf Hf Hf Hf O O Hf Hf Hf Hf Hf Hf Hf Hf Hf Hf O O O O O Hf O O O Hf O O Hf O O O O O O O O O O O O O Hf O O Hf O O O O O Hf O O O O O O B O O B La O O O O B O La O B O O O La La", "tags": "00000110011001011111111110001000100000011011111001110100100101001111111022111212111212111222212111111221221221112122111222122212221122221112211211111111111111111111", "positions_angstrom": [[9.438, 1.567, 7.305], [3.667, 6.087, 7.464], [10.252, 8.343, 5.684], [7.912, 2.169, 7.457], [0.241, 3.894, 8.586], [1.885, 8.11, 12.709], [6.512, 5.294, 17.712], [0.986, 3.529, 7.212], [6.335, 0.138, 7.219], [6.508, 5.852, 11.639], [6.162, 0.379, 11.139], [3.45, 8.221, 8.987], [4.907, 9.695, 5.327], [1.595, 2.151, 10.705], [9.073, 8.654, 8.183], [2.838, 4.301, 11.651], [1.739, 5.447, 11.957], [8.784, 2.32, 12.62], [0.502, 5.252, 10.935], [5.555, 9.828, 13.575], [1.832, 6.396, 16.54], [6.242, 7.105, 10.668], [4.915, 9.544, 16.959], [2.344, 6.947, 11.678], [10.014, 4.868, 9.686], [6.342, 1.71, 7.574], [2.511, 9.424, 8.397], [1.383, 8.343, 5.888], [10.409, 0.68, 13.807], [2.467, 2.821, 7.335], [5.47, 8.047, 7.268], [5.261, 2.635, 6.758], [5.698, 8.124, 16.662], [9.355, 0.16, 6.524], [1.267, 4.969, 6.538], [10.402, 2.577, 6.449], [9.43, 6.233, 8.924], [3.481, 10.419, 5.739], [10.253, 1.352, 8.698], [1.792, 10.346, 9.483], [5.292, 6.527, 9.496], [2.72, 5.62, 6.218], [6.279, 4.473, 16.25], [8.845, 3.989, 10.42], [5.895, 1.934, 9.098], [5.654, 8.309, 11.592], [2.807, 2.659, 11.674], [7.583, 8.795, 5.939], [6.082, 9.27, 6.404], [5.724, 1.854, 10.687], [6.372, 9.7, 12.216], [9.072, 7.724, 9.485], [2.229, 6.995, 5.454], [10.134, 0.497, 11.001], [9.071, 9.065, 6.595], [2.196, 9.582, 5.169], [2.737, 2.314, 13.282], [1.453, 8.596, 7.494], [3.56, 4.339, 5.551], [7.537, 7.702, 9.967], [3.37, 10.364, 7.379], [9.981, 8.264, 10.674], [4.518, 7.212, 8.276], [3.714, 2.834, 6.238], [7.963, 9.504, 12.465], [8.084, 4.722, 12.905], [9.287, 1.831, 14.078], [8.092, 3.52, 11.787], [4.185, 2.107, 11.074], [0.716, 0.982, 9.954], [6.62, 2.997, 11.39], [3.457, 1.497, 5.308], [0.258, 9.743, 21.805], [3.762, 1.97, 22.013], [1.787, 9.655, 12.338], [0.621, 8.949, 15.729], [5.458, 0.704, 20.027], [7.261, 0.497, 23.394], [5.352, 3.363, 20.071], [7.256, 9.743, 21.806], [3.664, 0.907, 18.168], [5.667, 5.816, 20.066], [1.974, 3.396, 20.152], [5.508, 6.904, 23.824], [7.218, 4.431, 19.645], [3.76, 0.496, 23.392], [0.722, 6.842, 14.952], [6.988, 9.998, 19.653], [2.196, 7.315, 18.275], [2.009, 8.334, 22.289], [9.01, 3.088, 22.309], [9.007, 4.462, 23.778], [2.01, 1.647, 23.829], [9.897, 9.56, 12.23], [5.509, 8.334, 22.289], [0.184, 9.875, 19.621], [1.993, 2.146, 18.174], [5.287, 2.138, 18.318], [5.657, 7.12, 18.522], [3.733, 4.749, 19.739], [3.61, 10.112, 19.76], [7.258, 5.754, 23.404], [3.758, 5.754, 23.403], [5.445, 8.594, 20.078], [9.008, 6.903, 23.824], [5.508, 9.708, 23.756], [7.139, 6.746, 13.766], [2.007, 4.462, 23.778], [5.51, 3.086, 22.31], [3.882, 6.208, 18.312], [7.834, 4.18, 15.765], [2.069, 8.614, 20.084], [0.258, 5.753, 23.402], [5.185, 5.225, 15.321], [3.757, 4.494, 21.824], [0.26, 0.497, 23.392], [8.853, 0.238, 19.292], [3.821, 8.837, 18.11], [7.585, 7.935, 18.773], [0.258, 4.495, 21.822], [5.509, 4.462, 23.778], [7.259, 4.496, 21.823], [0.433, 8.508, 18.04], [0.259, 1.972, 22.014], [9.012, 9.706, 23.757], [2.008, 6.903, 23.822], [3.584, 3.474, 18.177], [3.759, 7.218, 22.007], [0.258, 7.217, 22.006], [9.009, 8.333, 22.289], [8.995, 3.504, 20.247], [1.75, 0.666, 19.733], [2.011, 3.086, 22.309], [9.01, 1.646, 23.831], [7.259, 7.217, 22.006], [7.261, 1.972, 22.015], [1.692, 5.883, 19.534], [2.663, 7.877, 14.125], [0.191, 4.489, 19.724], [5.512, 1.646, 23.831], [2.01, 9.709, 23.757], [2.156, 2.229, 16.162], [8.902, 5.977, 19.417], [3.754, 9.742, 21.804], [5.582, 3.002, 16.494], [0.468, 9.425, 16.961], [9.832, 3.254, 14.863], [9.723, 5.611, 15.315], [8.644, 7.338, 19.423], [2.212, 0.279, 14.481], [4.045, 10.026, 15.748], [0.424, 0.234, 17.449], [1.51, 5.373, 13.616], [7.243, 2.726, 18.528], [9.1, 4.409, 15.211], [0.291, 7.841, 13.196], [8.909, 1.854, 17.19], [9.344, 8.248, 20.194], [7.257, 5.833, 12.821], [8.275, 1.247, 15.184], [0.258, 3.273, 18.128], [6.086, 10.489, 17.692], [5.164, 7.72, 14.315], [3.082, 3.948, 15.085]]}, "structure_after_r2SCAN": {"cell_angstrom": [10.5, 10.5, 29.0], "elements": "Si O O O O Si O Si O O O O O O O O Si O O O O Si Si O Si Si Si Si O O O O O O O O O Si O O O Si Si O O O Si O Si Si Si Si O O Si O O O O O O O Si Si O O Si Si O Si O O O O O O O Hf O O O O O O Hf Hf Hf Hf Hf Hf Hf O O Hf Hf Hf Hf Hf Hf Hf Hf Hf Hf O O O O O Hf O O O Hf O O Hf O O O O O O O O O O O O O Hf O O Hf O O O O O Hf O O O O O O B O O B La O O O O B O La O B O O O La La", "tags": "00000110011001011111111110001000100000011011111001110100100101001111111022111212111212111222212111111221221221112122111222122212221122221112211211111111111111111111", "positions_angstrom": [[9.438, 1.567, 7.305], [3.667, 6.087, 7.464], [10.252, 8.343, 5.684], [7.912, 2.169, 7.457], [0.241, 3.894, 8.586], [1.706, 7.881, 12.711], [6.145, 4.811, 17.654], [0.986, 3.529, 7.212], [6.335, 0.138, 7.219], [6.571, 5.787, 11.57], [6.083, 0.306, 11.202], [3.45, 8.221, 8.987], [4.907, 9.695, 5.327], [1.493, 2.07, 10.752], [9.073, 8.654, 8.183], [2.778, 4.166, 11.664], [1.633, 5.265, 11.94], [8.746, 2.203, 12.471], [0.394, 5.129, 10.941], [5.457, 9.626, 13.593], [1.502, 5.993, 16.409], [6.248, 7.047, 10.628], [4.488, 9.063, 16.912], [2.273, 6.753, 11.699], [9.944, 4.83, 9.649], [6.342, 1.71, 7.574], [2.511, 9.424, 8.397], [1.383, 8.343, 5.888], [10.252, 0.501, 13.754], [2.467, 2.821, 7.335], [5.47, 8.047, 7.268], [5.261, 2.635, 6.758], [5.246, 7.638, 16.624], [9.355, 0.16, 6.524], [1.267, 4.969, 6.538], [10.402, 2.577, 6.449], [9.43, 6.233, 8.924], [3.481, 10.419, 5.739], [10.253, 1.352, 8.698], [1.783, 10.318, 9.498], [5.293, 6.478, 9.468], [2.72, 5.62, 6.218], [5.951, 4.061, 16.154], [8.736, 3.953, 10.336], [5.879, 1.859, 9.108], [5.593, 8.204, 11.569], [2.741, 2.53, 11.675], [7.583, 8.795, 5.939], [6.082, 9.27, 6.404], [5.658, 1.766, 10.684], [6.291, 9.588, 12.232], [9.049, 7.706, 9.456], [2.229, 6.995, 5.454], [10.064, 0.364, 10.96], [9.071, 9.065, 6.595], [2.196, 9.582, 5.169], [2.64, 2.148, 13.274], [1.453, 8.596, 7.494], [3.56, 4.339, 5.551], [7.517, 7.711, 9.949], [3.37, 10.364, 7.379], [9.984, 8.181, 10.642], [4.518, 7.212, 8.276], [3.714, 2.834, 6.238], [7.877, 9.375, 12.451], [8.026, 4.578, 12.889], [9.103, 1.636, 13.936], [8.022, 3.434, 11.703], [4.105, 1.983, 11.047], [0.662, 0.906, 9.954], [6.523, 2.93, 11.393], [3.457, 1.497, 5.308], [-0.204, 9.202, 21.71], [3.3, 1.428, 21.918], [1.629, 9.429, 12.328], [0.26, 8.617, 15.626], [5.001, 0.202, 19.963], [6.799, -0.044, 23.299], [4.893, 2.842, 19.969], [6.795, 9.202, 21.712], [3.223, 0.459, 18.111], [5.228, 5.283, 19.989], [1.523, 2.888, 20.058], [5.047, 6.363, 23.73], [6.781, 3.899, 19.557], [3.298, -0.046, 23.297], [0.38, 6.558, 14.852], [6.533, 9.506, 19.564], [1.759, 6.85, 18.182], [1.547, 7.793, 22.194], [8.548, 2.546, 22.214], [8.546, 3.92, 23.684], [1.548, 1.106, 23.734], [9.808, 9.427, 12.183], [5.048, 7.793, 22.194], [-0.271, 9.396, 19.54], [1.54, 1.66, 18.052], [4.851, 1.675, 18.2], [5.264, 6.586, 18.434], [3.27, 4.254, 19.643], [3.147, 9.636, 19.68], [6.796, 5.212, 23.309], [3.297, 5.213, 23.308], [4.994, 8.075, 19.977], [8.546, 6.362, 23.73], [5.046, 9.167, 23.661], [6.966, 6.521, 13.813], [1.545, 3.92, 23.683], [5.048, 2.545, 22.215], [3.444, 5.764, 18.282], [7.514, 3.828, 15.691], [1.624, 8.093, 20.015], [-0.203, 5.212, 23.307], [4.881, 4.868, 15.252], [3.295, 3.953, 21.729], [-0.202, -0.044, 23.298], [8.402, -0.273, 19.232], [3.318, 8.422, 17.996], [7.163, 7.429, 18.706], [-0.204, 3.954, 21.728], [5.047, 3.921, 23.683], [6.798, 3.955, 21.728], [0.035, 8.106, 17.92], [-0.202, 1.431, 21.919], [8.55, 9.165, 23.662], [1.546, 6.362, 23.728], [3.152, 3.029, 18.063], [3.297, 6.676, 21.913], [-0.204, 6.676, 21.911], [8.548, 7.792, 22.195], [8.548, 2.977, 20.168], [1.305, 0.159, 19.668], [1.549, 2.545, 22.214], [8.548, 1.105, 23.736], [6.797, 6.676, 21.912], [6.799, 1.43, 21.92], [1.214, 5.372, 19.385], [2.431, 7.644, 14.142], [-0.266, 3.978, 19.622], [5.05, 1.105, 23.737], [1.548, 9.168, 23.663], [1.795, 1.843, 16.087], [8.465, 5.458, 19.337], [3.292, 9.201, 21.71], [5.224, 2.604, 16.405], [0.093, 9.054, 16.864], [9.567, 2.99, 14.852], [9.385, 5.337, 15.296], [8.219, 6.821, 19.335], [2.058, 0.075, 14.394], [3.774, 9.66, 15.664], [0.012, -0.146, 17.372], [1.283, 5.137, 13.57], [6.814, 2.204, 18.441], [8.795, 4.123, 15.172], [0.101, 7.59, 13.108], [8.472, 1.42, 16.982], [8.942, 7.714, 20.103], [7.198, 5.688, 12.811], [7.987, 0.993, 14.91], [-0.204, 2.786, 18.025], [5.662, 9.997, 17.65], [4.955, 7.507, 14.161], [2.754, 3.728, 15.128]]}, "run_times": ["melt and quench of 2 cells with the learned potential PET-MAD, 64 runs (164 atoms): 2,577 to 6,967 s each on 4 vCPUs (AMD EPYC, Intel Xeon).", "r²SCAN relaxation, 128 runs (164 atoms): 108 to 1,309 s each on 16 vCPUs (AMD EPYC, Intel Xeon).", "HSE06 single point, 4 runs (164 atoms): 462 to 639 s each on 16 vCPUs (AMD EPYC)."]}